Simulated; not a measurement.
{"material": "amorphous Be₂Pr₂O₅ on GaN", "family": "amorphous insulators on GaN and silicon carbide", "design": {"channel": "GaN", "host": "Pr", "guest": "Be", "share": 0.5, "nitrogen": 0}, "what": "one periodic stack of amorphous Be₂Pr₂O₅ and GaN(0001), with two interfaces", "formula": "Be26Ga120Pr26H18N120O74", "method": "Quenched from the melt with the learned potential PET-MAD, and partly relaxed in r²SCAN (our DFT code) with the channel's inner planes held. The barriers use this stack's line-up, HSE06 edges for the channel, and dielectric-dependent PBE0 edges for the vibrating glass. The channel is two mirrored halves, whose backs are capped with hydrogen and face each other across a gap.", "check_against_measurements": {"summary": "Barriers for holes were compared with 18 photoemission values from three groups, mostly of simple oxides on GaN. A change of insulator within one group's values was 0.63 eV off, against 1.03 eV for predicting no change, but among the metal oxides alone it was hardly better than predicting no change. Barriers for electrons failed the same check (1.6 eV off, no better than no change), and oxynitrides, the interface's own dipole and the other properties are unchecked.", "properties": {"barrier for holes": {"bar": "missed, with an error in a change of 0.63 eV, where 0.5 was allowed and predicting no change gives 1.03", "least_change_taken_as_resolved": "0.65 eV"}}, "failed": {"barrier for electrons": "an error in a change of 1.63 eV, against a bar of 0.50 and 1.60 for predicting no change"}}, "known_limit": "Against 12 measured cases on GaN and SiC, ten of this method's conduction edges were within about 0.8 eV, as often high as low. MgO's was about 3 eV too low, and that of an oxide of Al and Ti 1.5 eV too high. So a change in the barrier for electrons between insulators was no better than predicting none. Where our DFT code holds a lanthanide's 4f shell in the core, it uses pslibrary's PAW files with an added f projector. That projector was set by agreement with VASP, so a repeat in VASP isn't wholly independent.", "caveats": ["The learned potential treated Pr as La. DFT has Pr with its 4f shell in the core, so the edges leave out any 4f levels.", "By our own rule, a cell is partly crystallised if its cations' strongest Bragg peak is over half a perfect crystal's. Glassy ones have 0.15 to 0.4 of it, and some lie between.", "The hybrid's gaps of these glasses can miss those of real films by about 2 eV either way. Silica's is 9.9 eV against a measured 8.9 (Afanas'ev and Stesmans, 2000), and MgO's barriers on GaN are 2.3 eV for holes and 0.1 for electrons, against a measured 1.2 and 2.8 (Supardan and colleagues, 2019)."], "quench_ps": 14.4, "partly_crystallised": false, "strongest_bragg_peak_of_the_cations": 0.176, "barriers_ev": {"electrons": 1.941, "holes": 0.835}, "r2scan_gap_at_one_k_point_ev": 2.411, "largest_force_left_ev_angstrom": 0.119, "structure_from_learned_potential": {"lattice_angstrom": [[9.567, 5.524, 0.0], [-9.567, 5.524, 0.0], [0.0, 0.0, 46.351]], "sites_fractional": [["Ga", 0.9915, 0.5032, 0.605], ["Ga", 0.1663, 0.8307, 0.608], ["Ga", 0.01, 0.0045, 0.6065], ["Ga", 0.1677, 0.3363, 0.6057], ["Ga", 0.3358, 0.669, 0.6034], ["Ga", 0.3372, 0.1717, 0.6039], ["Ga", 0.5002, 0.5046, 0.6025], ["Ga", 0.6662, 0.8332, 0.6036], ["Ga", 0.5056, 0.9993, 0.6047], ["Ga", 0.6701, 0.3399, 0.6051], ["Ga", 0.8304, 0.6717, 0.6039], ["Ga", 0.8402, 0.1727, 0.6057], ["N", 0.1652, 0.6662, 0.5921], ["N", 0.3341, 0.9998, 0.5936], ["N", 0.1701, 0.1716, 0.5912], ["N", 0.3315, 0.4997, 0.5908], ["N", 0.502, 0.8345, 0.5893], ["N", 0.5025, 0.3361, 0.5905], ["N", 0.6657, 0.6691, 0.5894], ["N", 0.8389, 0.0024, 0.5931], ["N", 0.6712, 0.1718, 0.5927], ["N", 0.8301, 0.5045, 0.59], ["N", 0.0032, 0.8352, 0.5923], ["N", 0.0026, 0.3409, 0.5919], ["Ga", 0.1661, 0.6667, 0.5496], ["Ga", 0.3329, 0.9991, 0.55], ["Ga", 0.1668, 0.1673, 0.5492], ["Ga", 0.3325, 0.4995, 0.5488], ["Ga", 0.5003, 0.8333, 0.5482], ["Ga", 0.5007, 0.3336, 0.5487], ["Ga", 0.6668, 0.6671, 0.5481], ["Ga", 0.8345, 0.0004, 0.5499], ["Ga", 0.6675, 0.1676, 0.5497], ["Ga", 0.8328, 0.5004, 0.5486], ["Ga", 0.001, 0.8338, 0.5497], ["Ga", 0.0006, 0.3347, 0.5495], ["N", 0.0, 0.5, 0.5355], ["N", 0.1667, 0.8333, 0.5355], ["N", 0.0, 0.0, 0.5355], ["N", 0.1667, 0.3333, 0.5355], ["N", 0.3333, 0.6667, 0.5355], ["N", 0.3333, 0.1667, 0.5355], ["N", 0.5, 0.5, 0.5355], ["N", 0.6667, 0.8333, 0.5355], ["N", 0.5, 0.0, 0.5355], ["N", 0.6667, 0.3333, 0.5355], ["N", 0.8333, 0.6667, 0.5355], ["N", 0.8333, 0.1667, 0.5355], ["Ga", 0.0, 0.5, 0.4933], ["Ga", 0.1667, 0.8333, 0.4933], ["Ga", 0.0, 0.0, 0.4933], ["Ga", 0.1667, 0.3333, 0.4933], ["Ga", 0.3333, 0.6667, 0.4933], ["Ga", 0.3333, 0.1667, 0.4933], ["Ga", 0.5, 0.5, 0.4933], ["Ga", 0.6667, 0.8333, 0.4933], ["Ga", 0.5, 0.0, 0.4933], ["Ga", 0.6667, 0.3333, 0.4933], ["Ga", 0.8333, 0.6667, 0.4933], ["Ga", 0.8333, 0.1667, 0.4933], ["N", 0.1667, 0.6667, 0.4795], ["N", 0.3333, 1.0, 0.4795], ["N", 0.1667, 0.1667, 0.4795], ["N", 0.3333, 0.5, 0.4795], ["N", 0.5, 0.8333, 0.4795], ["N", 0.5, 0.3333, 0.4795], ["N", 0.6667, 0.6667, 0.4795], ["N", 0.8333, 1.0, 0.4795], ["N", 0.6667, 0.1667, 0.4795], ["N", 0.8333, 0.5, 0.4795], ["N", 0.0, 0.8333, 0.4795], ["N", 1.0, 0.3333, 0.4795], ["Ga", 0.1667, 0.6667, 0.4372], ["Ga", 0.3333, 1.0, 0.4372], ["Ga", 0.1667, 0.1667, 0.4372], ["Ga", 0.3333, 0.5, 0.4372], ["Ga", 0.5, 0.8333, 0.4372], ["Ga", 0.5, 0.3333, 0.4372], ["Ga", 0.6667, 0.6667, 0.4372], ["Ga", 0.8333, 1.0, 0.4372], ["Ga", 0.6667, 0.1667, 0.4372], ["Ga", 0.8333, 0.5, 0.4372], ["Ga", 0.0, 0.8333, 0.4372], ["Ga", 1.0, 0.3333, 0.4372], ["N", 0.0, 0.5, 0.4234], ["N", 0.1667, 0.8333, 0.4234], ["N", 0.0, 0.0, 0.4234], ["N", 0.1667, 0.3333, 0.4234], ["N", 0.3333, 0.6667, 0.4234], ["N", 0.3333, 0.1667, 0.4234], ["N", 0.5, 0.5, 0.4234], ["N", 0.6667, 0.8333, 0.4234], ["N", 0.5, 0.0, 0.4234], ["N", 0.6667, 0.3333, 0.4234], ["N", 0.8333, 0.6667, 0.4234], ["N", 0.8333, 0.1667, 0.4234], ["Ga", 0.0, 0.5, 0.3812], ["Ga", 0.1667, 0.8333, 0.3812], ["Ga", 0.0, 0.0, 0.3812], ["Ga", 0.1667, 0.3333, 0.3812], ["Ga", 0.3333, 0.6667, 0.3812], ["Ga", 0.3333, 0.1667, 0.3812], ["Ga", 0.5, 0.5, 0.3812], ["Ga", 0.6667, 0.8333, 0.3812], ["Ga", 0.5, 0.0, 0.3812], ["Ga", 0.6667, 0.3333, 0.3812], ["Ga", 0.8333, 0.6667, 0.3812], ["Ga", 0.8333, 0.1667, 0.3812], ["N", 0.1667, 0.6667, 0.3674], ["N", 0.3333, 1.0, 0.3674], ["N", 0.1667, 0.1667, 0.3674], ["N", 0.3333, 0.5, 0.3674], ["N", 0.5, 0.8333, 0.3674], ["N", 0.5, 0.3333, 0.3674], ["N", 0.6667, 0.6667, 0.3674], ["N", 0.8333, 1.0, 0.3674], ["N", 0.6667, 0.1667, 0.3674], ["N", 0.8333, 0.5, 0.3674], ["N", 0.0, 0.8333, 0.3674], ["N", 1.0, 0.3333, 0.3674], ["H", 0.3333, 1.0, 0.3454], ["H", 0.1667, 0.1667, 0.3454], ["H", 0.3333, 0.5, 0.3454], ["H", 0.5, 0.8333, 0.3454], ["H", 0.6667, 0.6667, 0.3454], ["H", 0.6667, 0.1667, 0.3454], ["H", 0.8333, 0.5, 0.3454], ["H", 0.0, 0.8333, 0.3454], ["H", 1.0, 0.3333, 0.3454], ["Ga", 0.9959, 0.5, 0.0019], ["Ga", 0.168, 0.8244, 0.9979], ["Ga", 0.9992, 0.9966, 0.0077], ["Ga", 0.1609, 0.3299, 0.0005], ["Ga", 0.3321, 0.6655, 0.0008], ["Ga", 0.3237, 0.1596, 0.0002], ["Ga", 0.5019, 0.4894, 0.9993], ["Ga", 0.6609, 0.826, 0.9959], ["Ga", 0.4976, 0.0003, 0.0022], ["Ga", 0.666, 0.3266, 0.0017], ["Ga", 0.8301, 0.6616, 0.9969], ["Ga", 0.8266, 0.1599, 0.0018], ["N", 0.1652, 0.6625, 0.015], ["N", 0.3256, 0.9936, 0.0137], ["N", 0.1615, 0.1664, 0.0161], ["N", 0.3335, 0.4959, 0.0124], ["N", 0.5005, 0.8314, 0.0133], ["N", 0.4948, 0.3216, 0.0141], ["N", 0.6658, 0.6635, 0.0119], ["N", 0.8281, 0.9907, 0.0132], ["N", 0.6644, 0.162, 0.0166], ["N", 0.8294, 0.4997, 0.0142], ["N", 0.9999, 0.8277, 0.0119], ["N", 0.9953, 0.331, 0.0137], ["Ga", 0.167, 0.6667, 0.0565], ["Ga", 0.3321, 0.9991, 0.0559], ["Ga", 0.1679, 0.1683, 0.0577], ["Ga", 0.334, 0.4998, 0.0555], ["Ga", 0.5008, 0.8331, 0.0557], ["Ga", 0.4995, 0.3319, 0.0561], ["Ga", 0.667, 0.6667, 0.0548], ["Ga", 0.8304, 0.9983, 0.0565], ["Ga", 0.6662, 0.1665, 0.0574], ["Ga", 0.8326, 0.5002, 0.0562], ["Ga", 0.0001, 0.8299, 0.056], ["Ga", 0.9996, 0.3333, 0.0562], ["N", 0.0, 0.5, 0.0698], ["N", 0.1667, 0.8333, 0.0698], ["N", 0.0, 0.0, 0.0698], ["N", 0.1667, 0.3333, 0.0698], ["N", 0.3333, 0.6667, 0.0698], ["N", 0.3333, 0.1667, 0.0698], ["N", 0.5, 0.5, 0.0698], ["N", 0.6667, 0.8333, 0.0698], ["N", 0.5, 0.0, 0.0698], ["N", 0.6667, 0.3333, 0.0698], ["N", 0.8333, 0.6667, 0.0698], ["N", 0.8333, 0.1667, 0.0698], ["Ga", 0.0, 0.5, 0.1121], ["Ga", 0.1667, 0.8333, 0.1121], ["Ga", 0.0, 0.0, 0.1121], ["Ga", 0.1667, 0.3333, 0.1121], ["Ga", 0.3333, 0.6667, 0.1121], ["Ga", 0.3333, 0.1667, 0.1121], ["Ga", 0.5, 0.5, 0.1121], ["Ga", 0.6667, 0.8333, 0.1121], ["Ga", 0.5, 0.0, 0.1121], ["Ga", 0.6667, 0.3333, 0.1121], ["Ga", 0.8333, 0.6667, 0.1121], ["Ga", 0.8333, 0.1667, 0.1121], ["N", 0.1667, 0.6667, 0.1259], ["N", 0.3333, 1.0, 0.1259], ["N", 0.1667, 0.1667, 0.1259], ["N", 0.3333, 0.5, 0.1259], ["N", 0.5, 0.8333, 0.1259], ["N", 0.5, 0.3333, 0.1259], ["N", 0.6667, 0.6667, 0.1259], ["N", 0.8333, 1.0, 0.1259], ["N", 0.6667, 0.1667, 0.1259], ["N", 0.8333, 0.5, 0.1259], ["N", 0.0, 0.8333, 0.1259], ["N", 1.0, 0.3333, 0.1259], ["Ga", 0.1667, 0.6667, 0.1681], ["Ga", 0.3333, 1.0, 0.1681], ["Ga", 0.1667, 0.1667, 0.1681], ["Ga", 0.3333, 0.5, 0.1681], ["Ga", 0.5, 0.8333, 0.1681], ["Ga", 0.5, 0.3333, 0.1681], ["Ga", 0.6667, 0.6667, 0.1681], ["Ga", 0.8333, 1.0, 0.1681], ["Ga", 0.6667, 0.1667, 0.1681], ["Ga", 0.8333, 0.5, 0.1681], ["Ga", 0.0, 0.8333, 0.1681], ["Ga", 1.0, 0.3333, 0.1681], ["N", 0.0, 0.5, 0.1819], ["N", 0.1667, 0.8333, 0.1819], ["N", 0.0, 0.0, 0.1819], ["N", 0.1667, 0.3333, 0.1819], ["N", 0.3333, 0.6667, 0.1819], ["N", 0.3333, 0.1667, 0.1819], ["N", 0.5, 0.5, 0.1819], ["N", 0.6667, 0.8333, 0.1819], ["N", 0.5, 0.0, 0.1819], ["N", 0.6667, 0.3333, 0.1819], ["N", 0.8333, 0.6667, 0.1819], ["N", 0.8333, 0.1667, 0.1819], ["Ga", 0.0, 0.5, 0.2241], ["Ga", 0.1667, 0.8333, 0.2241], ["Ga", 0.0, 0.0, 0.2241], ["Ga", 0.1667, 0.3333, 0.2241], ["Ga", 0.3333, 0.6667, 0.2241], ["Ga", 0.3333, 0.1667, 0.2241], ["Ga", 0.5, 0.5, 0.2241], ["Ga", 0.6667, 0.8333, 0.2241], ["Ga", 0.5, 0.0, 0.2241], ["Ga", 0.6667, 0.3333, 0.2241], ["Ga", 0.8333, 0.6667, 0.2241], ["Ga", 0.8333, 0.1667, 0.2241], ["N", 0.1667, 0.6667, 0.2379], ["N", 0.3333, 1.0, 0.2379], ["N", 0.1667, 0.1667, 0.2379], ["N", 0.3333, 0.5, 0.2379], ["N", 0.5, 0.8333, 0.2379], ["N", 0.5, 0.3333, 0.2379], ["N", 0.6667, 0.6667, 0.2379], ["N", 0.8333, 1.0, 0.2379], ["N", 0.6667, 0.1667, 0.2379], ["N", 0.8333, 0.5, 0.2379], ["N", 0.0, 0.8333, 0.2379], ["N", 1.0, 0.3333, 0.2379], ["H", 0.3333, 1.0, 0.2599], ["H", 0.1667, 0.1667, 0.2599], ["H", 0.3333, 0.5, 0.2599], ["H", 0.5, 0.8333, 0.2599], ["H", 0.6667, 0.6667, 0.2599], ["H", 0.6667, 0.1667, 0.2599], ["H", 0.8333, 0.5, 0.2599], ["H", 0.0, 0.8333, 0.2599], ["H", 1.0, 0.3333, 0.2599], ["O", 0.4728, 0.6602, 0.8244], ["Pr", 0.5461, 0.7535, 0.7365], ["O", 0.0237, 0.5458, 0.8168], ["O", 0.2437, 0.0263, 0.87], ["O", 0.4004, 0.1604, 0.9125], ["Be", 0.6614, 0.1571, 0.9536], ["O", 0.0512, 0.0681, 0.9272], ["Be", 0.1661, 0.641, 0.9483], ["O", 0.9498, 0.5307, 0.6437], ["O", 0.7816, 0.2988, 0.8396], ["Be", 0.4998, 0.8095, 0.653], ["O", 0.1554, 0.5588, 0.9161], ["O", 0.2082, 0.5568, 0.8633], ["O", 0.8779, 0.1899, 0.6449], ["Be", 0.6485, 0.6607, 0.6555], ["Be", 0.8023, 0.5353, 0.6551], ["Be", 0.1373, 0.4356, 0.8874], ["O", 0.8526, 0.4915, 0.9143], ["O", 0.317, 0.6682, 0.961], ["Be", 0.2198, 0.8734, 0.8696], ["O", 0.5701, 0.2762, 0.8053], ["O", 0.2378, 0.4897, 0.7993], ["Pr", 0.8853, 0.3913, 0.6982], ["Pr", 0.1966, 0.9629, 0.9266], ["Pr", 0.9865, 0.9556, 0.7789], ["O", 0.3658, 0.2112, 0.6445], ["Be", 0.1437, 0.1718, 0.9505], ["Pr", 0.0062, 0.8435, 0.6835], ["Be", 0.0135, 0.8455, 0.8539], ["O", 0.8521, 0.0814, 0.798], ["Pr", 0.1892, 0.4178, 0.7507], ["O", 0.5087, 0.0318, 0.9634], ["Pr", 0.4076, 0.4859, 0.8612], ["O", 0.0479, 0.5306, 0.7335], ["Be", 0.7093, 0.5976, 0.7057], ["O", 0.9756, 0.306, 0.8813], ["O", 0.0019, 0.1495, 0.7483], ["O", 0.6626, 0.3803, 0.6448], ["Pr", 0.3587, 0.5054, 0.9351], ["O", 0.8003, 0.6731, 0.6437], ["O", 0.5989, 0.9635, 0.8324], ["O", 0.6999, 0.602, 0.7383], ["O", 0.3087, 0.6156, 0.7222], ["O", 0.1644, 0.3283, 0.646], ["Pr", 0.2745, 0.7106, 0.8227], ["O", 0.1052, 0.7746, 0.8489], ["Pr", 0.332, 0.5152, 0.6774], ["Pr", 0.7656, 0.7622, 0.9158], ["Be", 0.324, 0.1923, 0.7105], ["O", 0.3556, 0.9482, 0.8039], ["Pr", 0.7437, 0.009, 0.6777], ["O", 0.9512, 0.3263, 0.7756], ["Pr", 0.5968, 0.3641, 0.9241], ["O", 0.067, 0.0195, 0.6449], ["Be", 0.021, 0.2484, 0.6606], ["O", 0.1796, 0.2444, 0.8406], ["O", 0.1742, 0.7929, 0.9581], ["O", 0.3608, 0.6785, 0.6425], ["O", 0.3364, 0.3332, 0.7181], ["O", 0.1314, 0.5645, 0.6808], ["O", 0.4463, 0.4159, 0.8128], ["O", 0.9034, 0.9618, 0.7053], ["Be", 0.5113, 0.3588, 0.6468], ["Be", 0.406, 0.5315, 0.7995], ["O", 0.6959, 0.3129, 0.9632], ["O", 0.6422, 0.8004, 0.6433], ["Pr", 0.3937, 0.9701, 0.6823], ["O", 0.5084, 0.8351, 0.6879], ["O", 0.9975, 0.2318, 0.6941], ["O", 0.7955, 0.1407, 0.9633], ["O", 0.9705, 0.922, 0.8321], ["Be", 0.9843, 0.1161, 0.7157], ["Pr", 0.9088, 0.5289, 0.7724], ["Pr", 0.9077, 0.539, 0.8618], ["O", 0.6718, 0.1533, 0.9186], ["Pr", 0.0271, 0.3362, 0.8241], ["O", 0.7766, 0.9498, 0.8811], ["O", 0.7017, 0.3272, 0.7407], ["O", 0.7085, 0.55, 0.7907], ["Pr", 0.5054, 0.8815, 0.9294], ["O", 0.958, 0.8206, 0.8859], ["O", 0.6781, 0.4678, 0.8459], ["Be", 0.6016, 0.2031, 0.7217], ["O", 0.4451, 0.549, 0.7656], ["O", 0.5066, 0.4561, 0.9608], ["O", 0.8186, 0.5654, 0.6901], ["Pr", 0.0415, 0.1033, 0.8777], ["O", 0.2388, 0.1027, 0.7741], ["O", 0.0056, 0.5273, 0.9617], ["Be", 0.0992, 0.6379, 0.657], ["O", 0.6441, 0.8105, 0.9557], ["Be", 0.9183, 0.1771, 0.7716], ["Pr", 0.2777, 0.9228, 0.7559], ["Pr", 0.6997, 0.1158, 0.8714], ["O", 0.7356, 0.8016, 0.7767], ["O", 0.2451, 0.1268, 0.964], ["O", 0.2935, 0.8283, 0.8914], ["Pr", 0.9355, 0.3206, 0.9324], ["O", 0.8437, 0.6567, 0.9567], ["O", 0.5189, 0.192, 0.8601], ["O", 0.5278, 0.9672, 0.6427], ["Be", 0.1766, 0.6413, 0.712], ["O", 0.6589, 0.149, 0.6978], ["O", 0.5772, 0.5498, 0.9015], ["Pr", 0.3201, 0.1489, 0.8207], ["O", 0.2187, 0.0755, 0.6899], ["O", 0.1415, 0.3056, 0.9605], ["O", 0.0383, 0.7828, 0.7675], ["Be", 0.2129, 0.124, 0.6587], ["O", 0.2037, 0.8039, 0.7095], ["O", 0.6198, 0.6449, 0.6891], ["O", 0.4379, 0.1529, 0.7224], ["O", 0.2296, 0.3665, 0.8964], ["O", 0.5087, 0.5001, 0.6431], ["O", 0.1602, 0.7989, 0.6483], ["Be", 0.6375, 0.3063, 0.8389], ["Pr", 0.5105, 0.3734, 0.7567], ["Be", 0.6084, 0.4508, 0.8147], ["O", 0.5094, 0.9324, 0.7546], ["Be", 0.9002, 0.5648, 0.9443], ["O", 0.425, 0.687, 0.8998], ["Pr", 0.7102, 0.8425, 0.8281], ["Be", 0.7139, 0.6574, 0.7693], ["Pr", 0.6132, 0.087, 0.7925], ["Be", 0.3977, 0.1287, 0.881], ["Be", 0.2725, 0.6686, 0.8924]]}, "structure_after_r2scan": {"lattice_angstrom": [[9.567, 5.524, 0.0], [-9.567, 5.524, 0.0], [0.0, 0.0, 46.351]], "sites_fractional": [["Ga", 0.9923, 0.5042, 0.6056], ["Ga", 0.1671, 0.8315, 0.6084], ["Ga", 0.012, 0.0056, 0.6071], ["Ga", 0.1684, 0.338, 0.6064], ["Ga", 0.3378, 0.6705, 0.6041], ["Ga", 0.3382, 0.1729, 0.6043], ["Ga", 0.5006, 0.5054, 0.6028], ["Ga", 0.6677, 0.835, 0.604], ["Ga", 0.5062, 0.0002, 0.6054], ["Ga", 0.6713, 0.3413, 0.6057], ["Ga", 0.8313, 0.673, 0.6042], ["Ga", 0.8414, 0.173, 0.606], ["N", 0.1665, 0.6672, 0.5924], ["N", 0.335, 0.0008, 0.5936], ["N", 0.1713, 0.1732, 0.5914], ["N", 0.3324, 0.5009, 0.5909], ["N", 0.5034, 0.8362, 0.5895], ["N", 0.5037, 0.3373, 0.5906], ["N", 0.6663, 0.6701, 0.5896], ["N", 0.8407, 0.0034, 0.593], ["N", 0.6722, 0.1729, 0.5929], ["N", 0.8312, 0.5058, 0.5902], ["N", 0.0044, 0.8361, 0.5924], ["N", 0.0033, 0.342, 0.592], ["Ga", 0.1664, 0.6668, 0.55], ["Ga", 0.333, 0.9992, 0.5503], ["Ga", 0.1669, 0.1677, 0.5495], ["Ga", 0.3325, 0.4997, 0.5491], ["Ga", 0.5005, 0.8335, 0.5486], ["Ga", 0.5009, 0.3338, 0.5489], ["Ga", 0.6668, 0.6672, 0.5484], ["Ga", 0.8348, 0.0004, 0.5501], ["Ga", 0.6676, 0.1678, 0.55], ["Ga", 0.8329, 0.5006, 0.5489], ["Ga", 0.0011, 0.8339, 0.55], ["Ga", 0.001, 0.3351, 0.5498], ["N", 0.0, 0.5, 0.5355], ["N", 0.1667, 0.8333, 0.5355], ["N", 0.0, 0.0, 0.5355], ["N", 0.1667, 0.3333, 0.5355], ["N", 0.3333, 0.6667, 0.5355], ["N", 0.3333, 0.1667, 0.5355], ["N", 0.5, 0.5, 0.5355], ["N", 0.6667, 0.8333, 0.5355], ["N", 0.5, 0.0, 0.5355], ["N", 0.6667, 0.3333, 0.5355], ["N", 0.8333, 0.6667, 0.5355], ["N", 0.8333, 0.1667, 0.5355], ["Ga", 0.0, 0.5, 0.4933], ["Ga", 0.1667, 0.8333, 0.4933], ["Ga", 0.0, 0.0, 0.4933], ["Ga", 0.1667, 0.3333, 0.4933], ["Ga", 0.3333, 0.6667, 0.4933], ["Ga", 0.3333, 0.1667, 0.4933], ["Ga", 0.5, 0.5, 0.4933], ["Ga", 0.6667, 0.8333, 0.4933], ["Ga", 0.5, 0.0, 0.4933], ["Ga", 0.6667, 0.3333, 0.4933], ["Ga", 0.8333, 0.6667, 0.4933], ["Ga", 0.8333, 0.1667, 0.4933], ["N", 0.1667, 0.6667, 0.4795], ["N", 0.3333, 1.0, 0.4795], ["N", 0.1667, 0.1667, 0.4795], ["N", 0.3333, 0.5, 0.4795], ["N", 0.5, 0.8333, 0.4795], ["N", 0.5, 0.3333, 0.4795], ["N", 0.6667, 0.6667, 0.4795], ["N", 0.8333, 1.0, 0.4795], ["N", 0.6667, 0.1667, 0.4795], ["N", 0.8333, 0.5, 0.4795], ["N", 0.0, 0.8333, 0.4795], ["N", 1.0, 0.3333, 0.4795], ["Ga", 0.1667, 0.6667, 0.4372], ["Ga", 0.3333, 1.0, 0.4372], ["Ga", 0.1667, 0.1667, 0.4372], ["Ga", 0.3333, 0.5, 0.4372], ["Ga", 0.5, 0.8333, 0.4372], ["Ga", 0.5, 0.3333, 0.4372], ["Ga", 0.6667, 0.6667, 0.4372], ["Ga", 0.8333, 1.0, 0.4372], ["Ga", 0.6667, 0.1667, 0.4372], ["Ga", 0.8333, 0.5, 0.4372], ["Ga", 0.0, 0.8333, 0.4372], ["Ga", 1.0, 0.3333, 0.4372], ["N", 0.0, 0.5, 0.4234], ["N", 0.1667, 0.8333, 0.4234], ["N", 0.0, 0.0, 0.4234], ["N", 0.1667, 0.3333, 0.4234], ["N", 0.3333, 0.6667, 0.4234], ["N", 0.3333, 0.1667, 0.4234], ["N", 0.5, 0.5, 0.4234], ["N", 0.6667, 0.8333, 0.4234], ["N", 0.5, 0.0, 0.4234], ["N", 0.6667, 0.3333, 0.4234], ["N", 0.8333, 0.6667, 0.4234], ["N", 0.8333, 0.1667, 0.4234], ["Ga", 0.0, 0.5, 0.3812], ["Ga", 0.1667, 0.8333, 0.3812], ["Ga", 0.0, 0.0, 0.3812], ["Ga", 0.1667, 0.3333, 0.3812], ["Ga", 0.3333, 0.6667, 0.3812], ["Ga", 0.3333, 0.1667, 0.3812], ["Ga", 0.5, 0.5, 0.3812], ["Ga", 0.6667, 0.8333, 0.3812], ["Ga", 0.5, 0.0, 0.3812], ["Ga", 0.6667, 0.3333, 0.3812], ["Ga", 0.8333, 0.6667, 0.3812], ["Ga", 0.8333, 0.1667, 0.3812], ["N", 0.1667, 0.6667, 0.3674], ["N", 0.3333, 1.0, 0.3674], ["N", 0.1667, 0.1667, 0.3674], ["N", 0.3333, 0.5, 0.3674], ["N", 0.5, 0.8333, 0.3674], ["N", 0.5, 0.3333, 0.3674], ["N", 0.6667, 0.6667, 0.3674], ["N", 0.8333, 1.0, 0.3674], ["N", 0.6667, 0.1667, 0.3674], ["N", 0.8333, 0.5, 0.3674], ["N", 0.0, 0.8333, 0.3674], ["N", 1.0, 0.3333, 0.3674], ["H", 0.3333, 1.0, 0.3454], ["H", 0.1667, 0.1667, 0.3454], ["H", 0.3333, 0.5, 0.3454], ["H", 0.5, 0.8333, 0.3454], ["H", 0.6667, 0.6667, 0.3454], ["H", 0.6667, 0.1667, 0.3454], ["H", 0.8333, 0.5, 0.3454], ["H", 0.0, 0.8333, 0.3454], ["H", 1.0, 0.3333, 0.3454], ["Ga", 0.996, 0.5008, 0.0015], ["Ga", 0.1685, 0.8256, 0.9971], ["Ga", 0.0014, 0.9979, 0.0067], ["Ga", 0.1613, 0.3306, 1.0], ["Ga", 0.3322, 0.6661, 0.0004], ["Ga", 0.3225, 0.159, 0.9996], ["Ga", 0.5012, 0.4885, 0.9986], ["Ga", 0.6607, 0.8268, 0.9951], ["Ga", 0.498, 0.0011, 0.0022], ["Ga", 0.6662, 0.3264, 0.0009], ["Ga", 0.8297, 0.6619, 0.9961], ["Ga", 0.8276, 0.1606, 0.0016], ["N", 0.1655, 0.6637, 0.0147], ["N", 0.3256, 0.994, 0.0137], ["N", 0.1625, 0.1683, 0.0161], ["N", 0.334, 0.4965, 0.0123], ["N", 0.501, 0.8318, 0.0132], ["N", 0.4948, 0.3211, 0.0138], ["N", 0.6654, 0.6635, 0.0115], ["N", 0.8289, 0.9907, 0.013], ["N", 0.6654, 0.1631, 0.0166], ["N", 0.8294, 0.5003, 0.0139], ["N", 0.9999, 0.8278, 0.0116], ["N", 0.9963, 0.3324, 0.0137], ["Ga", 0.167, 0.6669, 0.0561], ["Ga", 0.3319, 0.9991, 0.0556], ["Ga", 0.1678, 0.1686, 0.0574], ["Ga", 0.334, 0.4997, 0.0551], ["Ga", 0.5009, 0.8332, 0.0554], ["Ga", 0.4994, 0.3316, 0.0557], ["Ga", 0.6669, 0.6667, 0.0543], ["Ga", 0.8305, 0.9981, 0.056], ["Ga", 0.6662, 0.1667, 0.0571], ["Ga", 0.8324, 0.5003, 0.0558], ["Ga", 0.0001, 0.83, 0.0555], ["Ga", 0.9999, 0.3337, 0.0559], ["N", 0.0, 0.5, 0.0698], ["N", 0.1667, 0.8333, 0.0698], ["N", 0.0, 0.0, 0.0698], ["N", 0.1667, 0.3333, 0.0698], ["N", 0.3333, 0.6667, 0.0698], ["N", 0.3333, 0.1667, 0.0698], ["N", 0.5, 0.5, 0.0698], ["N", 0.6667, 0.8333, 0.0698], ["N", 0.5, 0.0, 0.0698], ["N", 0.6667, 0.3333, 0.0698], ["N", 0.8333, 0.6667, 0.0698], ["N", 0.8333, 0.1667, 0.0698], ["Ga", 0.0, 0.5, 0.1121], ["Ga", 0.1667, 0.8333, 0.1121], ["Ga", 0.0, 0.0, 0.1121], ["Ga", 0.1667, 0.3333, 0.1121], ["Ga", 0.3333, 0.6667, 0.1121], ["Ga", 0.3333, 0.1667, 0.1121], ["Ga", 0.5, 0.5, 0.1121], ["Ga", 0.6667, 0.8333, 0.1121], ["Ga", 0.5, 0.0, 0.1121], ["Ga", 0.6667, 0.3333, 0.1121], ["Ga", 0.8333, 0.6667, 0.1121], ["Ga", 0.8333, 0.1667, 0.1121], ["N", 0.1667, 0.6667, 0.1259], ["N", 0.3333, 1.0, 0.1259], ["N", 0.1667, 0.1667, 0.1259], ["N", 0.3333, 0.5, 0.1259], ["N", 0.5, 0.8333, 0.1259], ["N", 0.5, 0.3333, 0.1259], ["N", 0.6667, 0.6667, 0.1259], ["N", 0.8333, 1.0, 0.1259], ["N", 0.6667, 0.1667, 0.1259], ["N", 0.8333, 0.5, 0.1259], ["N", 0.0, 0.8333, 0.1259], ["N", 1.0, 0.3333, 0.1259], ["Ga", 0.1667, 0.6667, 0.1681], ["Ga", 0.3333, 1.0, 0.1681], ["Ga", 0.1667, 0.1667, 0.1681], ["Ga", 0.3333, 0.5, 0.1681], ["Ga", 0.5, 0.8333, 0.1681], ["Ga", 0.5, 0.3333, 0.1681], ["Ga", 0.6667, 0.6667, 0.1681], ["Ga", 0.8333, 1.0, 0.1681], ["Ga", 0.6667, 0.1667, 0.1681], ["Ga", 0.8333, 0.5, 0.1681], ["Ga", 0.0, 0.8333, 0.1681], ["Ga", 1.0, 0.3333, 0.1681], ["N", 0.0, 0.5, 0.1819], ["N", 0.1667, 0.8333, 0.1819], ["N", 0.0, 0.0, 0.1819], ["N", 0.1667, 0.3333, 0.1819], ["N", 0.3333, 0.6667, 0.1819], ["N", 0.3333, 0.1667, 0.1819], ["N", 0.5, 0.5, 0.1819], ["N", 0.6667, 0.8333, 0.1819], ["N", 0.5, 0.0, 0.1819], ["N", 0.6667, 0.3333, 0.1819], ["N", 0.8333, 0.6667, 0.1819], ["N", 0.8333, 0.1667, 0.1819], ["Ga", 0.0, 0.5, 0.2241], ["Ga", 0.1667, 0.8333, 0.2241], ["Ga", 0.0, 0.0, 0.2241], ["Ga", 0.1667, 0.3333, 0.2241], ["Ga", 0.3333, 0.6667, 0.2241], ["Ga", 0.3333, 0.1667, 0.2241], ["Ga", 0.5, 0.5, 0.2241], ["Ga", 0.6667, 0.8333, 0.2241], ["Ga", 0.5, 0.0, 0.2241], ["Ga", 0.6667, 0.3333, 0.2241], ["Ga", 0.8333, 0.6667, 0.2241], ["Ga", 0.8333, 0.1667, 0.2241], ["N", 0.1667, 0.6667, 0.2379], ["N", 0.3333, 1.0, 0.2379], ["N", 0.1667, 0.1667, 0.2379], ["N", 0.3333, 0.5, 0.2379], ["N", 0.5, 0.8333, 0.2379], ["N", 0.5, 0.3333, 0.2379], ["N", 0.6667, 0.6667, 0.2379], ["N", 0.8333, 1.0, 0.2379], ["N", 0.6667, 0.1667, 0.2379], ["N", 0.8333, 0.5, 0.2379], ["N", 0.0, 0.8333, 0.2379], ["N", 1.0, 0.3333, 0.2379], ["H", 0.3333, 1.0, 0.2599], ["H", 0.1667, 0.1667, 0.2599], ["H", 0.3333, 0.5, 0.2599], ["H", 0.5, 0.8333, 0.2599], ["H", 0.6667, 0.6667, 0.2599], ["H", 0.6667, 0.1667, 0.2599], ["H", 0.8333, 0.5, 0.2599], ["H", 0.0, 0.8333, 0.2599], ["H", 1.0, 0.3333, 0.2599], ["O", 0.4773, 0.6654, 0.8246], ["Pr", 0.5485, 0.7525, 0.7366], ["O", 0.0272, 0.555, 0.8166], ["O", 0.2499, 0.0302, 0.8701], ["O", 0.4025, 0.156, 0.9136], ["Be", 0.6623, 0.1557, 0.9533], ["O", 0.049, 0.0684, 0.9261], ["Be", 0.1656, 0.6407, 0.9479], ["O", 0.9516, 0.533, 0.6442], ["O", 0.7907, 0.3093, 0.8402], ["Be", 0.5036, 0.8143, 0.6538], ["O", 0.1545, 0.5556, 0.916], ["O", 0.2044, 0.5537, 0.8633], ["O", 0.8806, 0.1882, 0.6449], ["Be", 0.6509, 0.6653, 0.6558], ["Be", 0.8054, 0.54, 0.6557], ["Be", 0.1377, 0.4328, 0.8876], ["O", 0.8518, 0.4881, 0.9138], ["O", 0.3161, 0.6679, 0.9607], ["Be", 0.2272, 0.8775, 0.8695], ["O", 0.5746, 0.2767, 0.8054], ["O", 0.2421, 0.5002, 0.7993], ["Pr", 0.8902, 0.3975, 0.6992], ["Pr", 0.1897, 0.9601, 0.9251], ["Pr", 0.993, 0.9624, 0.7807], ["O", 0.3694, 0.2126, 0.6446], ["Be", 0.1402, 0.1698, 0.9498], ["Pr", 0.0136, 0.8463, 0.6842], ["Be", 0.021, 0.8504, 0.8542], ["O", 0.8542, 0.0864, 0.7998], ["Pr", 0.192, 0.4204, 0.7511], ["O", 0.5106, 0.0323, 0.9637], ["Pr", 0.4056, 0.4894, 0.8607], ["O", 0.0539, 0.5346, 0.7339], ["Be", 0.7109, 0.6027, 0.7058], ["O", 0.9754, 0.2985, 0.8816], ["O", 0.0033, 0.1503, 0.7495], ["O", 0.6649, 0.3841, 0.6452], ["Pr", 0.3602, 0.5088, 0.9342], ["O", 0.802, 0.6762, 0.6438], ["O", 0.5955, 0.9665, 0.8341], ["O", 0.6974, 0.6085, 0.7382], ["O", 0.3126, 0.6156, 0.7219], ["O", 0.166, 0.3338, 0.6466], ["Pr", 0.2781, 0.7148, 0.8227], ["O", 0.1126, 0.7795, 0.849], ["Pr", 0.3355, 0.5177, 0.6781], ["Pr", 0.7627, 0.7668, 0.9144], ["Be", 0.3289, 0.1964, 0.7114], ["O", 0.3584, 0.9522, 0.8046], ["Pr", 0.7479, 0.0143, 0.6785], ["O", 0.9538, 0.3298, 0.7761], ["Pr", 0.5962, 0.3655, 0.9238], ["O", 0.073, 0.0201, 0.6452], ["Be", 0.0227, 0.2524, 0.6614], ["O", 0.189, 0.2558, 0.8406], ["O", 0.1731, 0.7931, 0.9575], ["O", 0.3672, 0.6817, 0.6428], ["O", 0.3385, 0.3365, 0.7182], ["O", 0.1345, 0.567, 0.6811], ["O", 0.4525, 0.4209, 0.813], ["O", 0.9062, 0.9658, 0.7052], ["Be", 0.5137, 0.3621, 0.6473], ["Be", 0.4095, 0.538, 0.7995], ["O", 0.697, 0.3132, 0.9626], ["O", 0.6481, 0.807, 0.6438], ["Pr", 0.4037, 0.9773, 0.6842], ["O", 0.5142, 0.8394, 0.6885], ["O", 0.9965, 0.2357, 0.695], ["O", 0.7984, 0.1429, 0.9634], ["O", 0.9785, 0.9292, 0.8329], ["Be", 0.9847, 0.1189, 0.7168], ["Pr", 0.9138, 0.5335, 0.7727], ["Pr", 0.913, 0.5495, 0.862], ["O", 0.6724, 0.1469, 0.9186], ["Pr", 0.0316, 0.3462, 0.8243], ["O", 0.7805, 0.9492, 0.8797], ["O", 0.7113, 0.3402, 0.7402], ["O", 0.7128, 0.5528, 0.79], ["Pr", 0.5017, 0.8837, 0.9286], ["O", 0.9637, 0.819, 0.8863], ["O", 0.6859, 0.4768, 0.8455], ["Be", 0.6093, 0.2127, 0.7223], ["O", 0.4451, 0.5499, 0.766], ["O", 0.5006, 0.4486, 0.9604], ["O", 0.8241, 0.5739, 0.6904], ["Pr", 0.0431, 0.1065, 0.8766], ["O", 0.2468, 0.1129, 0.7747], ["O", 0.0047, 0.5272, 0.9614], ["Be", 0.1021, 0.6403, 0.6573], ["O", 0.6407, 0.81, 0.9548], ["Be", 0.9203, 0.1802, 0.7729], ["Pr", 0.2813, 0.9317, 0.7568], ["Pr", 0.7088, 0.1238, 0.871], ["O", 0.7424, 0.8075, 0.7773], ["O", 0.2319, 0.1151, 0.9645], ["O", 0.2926, 0.8277, 0.8925], ["Pr", 0.9344, 0.322, 0.9319], ["O", 0.8404, 0.6559, 0.9558], ["O", 0.5276, 0.2026, 0.8615], ["O", 0.5286, 0.9701, 0.6433], ["Be", 0.1825, 0.6452, 0.7123], ["O", 0.6654, 0.1553, 0.6987], ["O", 0.575, 0.5496, 0.9013], ["Pr", 0.3305, 0.1581, 0.8212], ["O", 0.2263, 0.0767, 0.6906], ["O", 0.1413, 0.3063, 0.9599], ["O", 0.0413, 0.7893, 0.7672], ["Be", 0.2184, 0.1224, 0.6594], ["O", 0.211, 0.8084, 0.7102], ["O", 0.6175, 0.645, 0.689], ["O", 0.4445, 0.1583, 0.7236], ["O", 0.2301, 0.3659, 0.8969], ["O", 0.5092, 0.5015, 0.6432], ["O", 0.1623, 0.8007, 0.6486], ["Be", 0.6464, 0.3149, 0.8391], ["Pr", 0.5153, 0.3788, 0.7579], ["Be", 0.6154, 0.4627, 0.8151], ["O", 0.5112, 0.931, 0.7554], ["Be", 0.8984, 0.5638, 0.9438], ["O", 0.4233, 0.6858, 0.8989], ["Pr", 0.7124, 0.8513, 0.8278], ["Be", 0.7214, 0.6645, 0.7693], ["Pr", 0.6127, 0.0867, 0.7935], ["Be", 0.4036, 0.1327, 0.8818], ["Be", 0.2711, 0.6667, 0.8923]]}, "definitions": "The barrier for holes is the channel's valence edge less the insulator's, and that for electrons is the insulator's conduction edge less the channel's. By our own rule, the glass's valence edge passes over one filled level for every 20 anions, which in oxides usually puts it 0.2 to 0.7 eV under the highest, and with nitrogen can put it further. Its conduction edge passes over up to as many empty levels that are spread over fewer than ten atoms.", "run_times": ["r²SCAN and HSE06 on the channel's crystal in our DFT code (4 atoms): 11 s on 16 vCPUs (Intel Xeon).", "melt, quench and vibrations of the glass with PET-MAD, 6 runs (108 atoms): 1,600 to 2,698 s each on 4 vCPUs (AMD EPYC).", "r²SCAN relaxation of the glass in our DFT code, 6 runs (108 atoms): 219 to 462 s each on 16 vCPUs (Intel Xeon).", "levels of the glass in our DFT code, once with HSE06 and twice with dielectric-dependent PBE0, 6 runs (108 atoms): 269 to 442 s each on 16 vCPUs (Intel Xeon).", "melt and quench of the insulator on the channel with PET-MAD, 10 runs (294 atoms): 1,311 to 3,150 s each on 16 vCPUs (AMD EPYC).", "r²SCAN relaxation of the stack in our DFT code, 10 runs (384 atoms): 523 to 1,218 s each on 16 vCPUs (Intel Xeon)."]}